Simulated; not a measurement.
{"formula": "HgBeSe2", "space_group": "Pna2_1", "property": "electric field gradients and quadrupole couplings", "method": {"name": "r²SCAN", "program": "dft", "known_error": "These runs use's own PAW data, which differ from the ground state's."}, "notes": ["The gradients are for atoms at rest. Vzz is the tensor's principal value of largest size. A coupling is the size of eQVzz/h, for the isotope's tabulated quadrupole moment Q (Stone, IAEA, INDC(NDS)-0833, 2021). A site's number counts its element's sites in the structure's order.", "Spin–orbit coupling is left out, which can move the gradients at and beside Hg. In our tests it moved some heavy elements' by next to nothing, and Bi's in Bi₂Se₃ by over half.", "We haven't compared a gradient at Hg with measurement, so the known error doesn't cover it.", "The remaining notes are on the crystal's structure and ground state.", "The gap in r²SCAN is typically 20 to 30% too narrow, by our tests.", "With spin–orbit coupling a gap in r²SCAN is usually too narrow, so it needn't be nearer the real one than the gap without."], "values": {"sites": {"Hg": {"Vzz_1e21_V_per_m2": 5.34, "asymmetry": 0.56, "Vzz_axis": "at 76° to its shortest bond (to Se)", "isotope": "201Hg", "quadrupole_coupling_size_MHz": 50.0, "highest_NQR_line_MHz": 26.3}, "Be": {"Vzz_1e21_V_per_m2": 0.046, "asymmetry": 0.12, "isotope": "9Be", "quadrupole_coupling_size_MHz": 0.059, "highest_NQR_line_MHz": 0.029}, "Se1": {"Vzz_1e21_V_per_m2": -5.66, "asymmetry": 0.6}, "Se2": {"Vzz_1e21_V_per_m2": -7.13, "asymmetry": 0.46}}}, "structure": {"cell": {"a": 6.797, "b": 8.027, "c": 6.567}, "sites": [["Hg", "4a", 0.0879, 0.1249, 0], ["Be", "4a", 0.0712, 0.6256, 0.0068], ["Se", "4a", 0.0536, 0.5962, 0.6653], ["Se", "4a", 0.1103, 0.1527, 0.5978]], "relaxed_in": "r²SCAN", "starting_structure": "a calculated one from the Alexandria database"}, "ground_state": {"method": "r²SCAN", "program": "dft", "energy_above_hull_meV_per_atom": 30, "magnetic_order": "none"}, "run_times": {"this_property": ["r²SCAN single point with electric field gradients (16 atoms, 120 k-points): 80 s on 4 vCPUs (Intel Xeon)."]}}